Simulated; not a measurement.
{"formula": "C9H6N12S4Zn4", "space_group": "R3m", "property": "second-order optical susceptibility", "method": {"name": "r²SCAN perturbation theory to third order, for the electrons at low frequency with the ions held, on the structure from r²SCAN+rVV10", "program": "The DFT code, with our own scripts for the figures over directions", "known_error": "In our tests on 17 crystals with gaps over 1.5 eV in r²SCAN, a main entry was typically 15% from the one measured with infrared light and at worst 3 times it, in NaNO₂, and small entries were far rougher."}, "notes": ["The response has local fields but no excitons, and keeps r²SCAN's own gap, which is about 4.0 eV on its k-mesh, though a mesh can miss the band edges.", "d is half of χ⁽²⁾, in Voigt's notation with x along a and z along c. Symmetry, and Kleinman's at low frequency, gives the entries that aren't listed, and all change sign in the inverted crystal.", "A powder's d is Kurtz and Perry's root mean square over orientations, which ignores phase matching. The largest d is a size, without its sign.", "Miller's ratio is the powder's d over the cube of the mean linear susceptibility.", "The remaining notes are on the crystal's structure and ground state.", "The gap in r²SCAN+rVV10 is typically 20 to 30% too narrow, by our tests."], "caution": "Some of these results are doubtful; see the notes after them.", "values": {"powder_d_pm_per_V": 1.35, "largest_d_with_pump_and_harmonic_polarised_alike_pm_per_V": 1.9, "light_polarised_for_that_d": "along c", "d_pm_per_V": {"d33": 1.9, "d22": 1.49, "d31": -0.67}, "refractive_indices_for_light_polarised": {"across c": 1.851, "along c": 1.651}, "miller_ratio_pm_per_V": 0.128}, "structure": {"cell": {"a": 13.964, "c": 8.089}, "sites": [["Zn", "3a", 0, 0, 0], ["Zn", "9b", 0.0812, 0.9188, 0.4363], ["C", "9b", 0.1228, 0.8772, 0.8883], ["C", "18c", 0.1113, 0.3744, 0.2948], ["N", "9b", 0.0763, 0.9237, 0.9304], ["N", "9b", 0.1561, 0.8439, 0.3381], ["N", "18c", 0.1856, 0.4692, 0.2292], ["H", "18c", 0.0257, 0.3508, 0.3121], ["S", "3a", 0, 0, 0.2904], ["S", "9b", 0.1862, 0.8138, 0.8251]], "relaxed_in": "r²SCAN+rVV10", "starting_structure": "a measured one from the Crystallography Open Database"}, "ground_state": {"method": "r²SCAN+rVV10", "program": "dft", "energy_above_hull_meV_per_atom": 216, "magnetic_order": "none"}, "notes_on_the_results": {"notes": ["The CN groups and groups that contain hydrogen are held in one orientation here. In a real crystal such groups often turn or are disordered, which can average their share of the effect away.", "A polar vibration, at 16 cm⁻¹, is too near zero to tell whether the crystal would distort."]}, "run_times": {"this_property": ["r²SCAN DFPT Raman tensors and χ⁽²⁾ with their ground state (35 atoms, 2×2×2 k-mesh, 4×4×4 k-mesh for the density and further k-points of its own for the field's response): 2.3 min on 16 vCPUs (Intel Xeon)."]}}